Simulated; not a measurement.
{"formula": "K2Cr2NpS6", "space_group": "C2/m", "property": "Mössbauer parameters", "of": {"nucleus": "237Np"}, "method": {"name": "r²SCAN", "program": "dft", "known_error": "In our tests its isomer shifts missed 6 measured ones by 6 mm/s on average, of a range of 92."}, "notes": ["The parameters are for atoms at rest. They are calculated with harder PAW data than usual. Velocities are for the γ ray of 59.54 keV. The coupling is eQVzz, for the ground level's tabulated quadrupole moment Q of +3886 mb (Stone, IAEA, INDC(NDS)-0833, 2021).", "The isomer shift is against NpAl₂, from the density at the nucleus by a straight line that is fitted to the measured shifts of 6 sites. So few sites, of which only one is in a metal, make the known error itself unsure. The one of Np(VI) was missed by 16 mm/s when it was left out of the fit. We haven't compared this nucleus's calculated couplings with measured ones.", "Spin–orbit coupling is left out, which can move the gradients at and beside Np. In our tests it moved some heavy elements' by next to nothing, and Bi's in Bi₂Se₃ by over half.", "The gradients are those of the magnetic state, whose order, uneven filling of the orbitals or slight distortion can give a site a gradient or an asymmetry that the structure's symmetry forbids.", "The remaining notes are on the crystal's structure and ground state.", "A partly filled 5f shell has several states in r²SCAN, and a calculation can end in one that is up to 0.1 eV per atom above the lowest, with another gap and another ranking of the magnetic orders.", "The ground state's moments on neptunium are the spins alone, without the orbital moments that spin–orbit coupling brings. The real moments on neptunium, and their order, may be quite different, or they may vanish.", "r²SCAN puts the filled 5f levels of neptunium too high and the empty ones too low, so the real gap may be much wider than r²SCAN's.", "r²SCAN can choose the wrong magnetic order, or give one to a crystal that really has none."], "caution": "The crystal's structure or ground state is in some doubt; see the notes after the results.", "structure": {"cell": {"a": 6.317, "b": 11.107, "c": 7.748, "beta": 105.16}, "sites": [["K", "4g", 0, 0.1619, 0], ["Cr", "4h", 0, 0.3333, 0.5], ["Np", "2c", 0, 0, 0.5], ["S", "4i", 0.3037, 0, 0.3147], ["S", "8j", 0.2375, 0.1809, 0.6828]], "relaxed_in": "r²SCAN", "starting_structure": "a calculated one from the Alexandria database"}, "values": {"sites": {"Np": {"isomer_shift_mm_per_s": -5, "quadrupole_coupling_mm_per_s": null}}}, "ground_state": {"method": "r²SCAN", "program": "dft", "energy_above_hull_meV_per_atom": 2, "magnetic_order": "ferromagnetic", "kind_of_order_is_decided_in_this_method": false}, "notes_on_the_results": {"notes": ["At Np the calculation gives a quadrupole coupling eQVzz of +13.10 mm/s, from Vzz = +6.69 at 51° to its shortest bond (to S) and η = 0.06, with Vzz in 10²¹ V/m².", "No quadrupole coupling is given as a value, since the f shell may be partly filled, and this calculation can't be relied on for which of its orbitals are filled.", "No hyperfine field is given, since at Np it usually comes mostly from the 5f electrons' orbital moment, which needs spin–orbit coupling.", "The remaining notes are on the crystal's structure and ground state.", "The magnetic order is undecided, since the runs disagree on how the lowest states rank.", "The magnetic order is in doubt, since the runs that ranked the orders may have filled the orbitals differently."]}, "run_times": {"this_property": ["r²SCAN single point with electric field gradients (11 atoms, 180 k-points, spin-polarised, 800 eV cutoff): 1.9 min on 16 vCPUs (Intel Xeon)."]}}